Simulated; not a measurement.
{"formula": "Cs3Cu2Cl5", "space_group": "Pnma", "property": "relaxed structure and formation energy", "method": {"name": "r²SCAN+rVV10", "program": "dft"}, "notes": ["The hull is built from a list of measured and predicted phases of these elements, in the same method. Most of those were relaxed by a learned potential and then loosely by DFT, which in a few left the potential's cell as it was.", "In our tests the cohesive energies of 22 transition metals missed by 0.4 eV per atom on average, and a compound carries its elements' errors in proportion.", "A label such as Cs1 counts that element's sites, in the structure's order.", "The formation energy is relative to bcc Cs, fcc Cu and Cl₂ molecules.", "Our list of phases has no other structure of this formula, so none was compared.", "r²SCAN binds monovalent Cu in halides too weakly against divalent Cu and the metal, by 0.3 to 0.5 eV for each Cu atom in our tests against measurement. So it makes the real CuCl, CuBr and CuI unstable, and halides with less Cu too stable.", "r²SCAN+rVV10 puts Cu's and Ag's filled d levels too high, so such a compound's gap is typically 1 to 2 eV too narrow, and can close."], "caution": "Some of these results are doubtful; see the notes after them.", "structure": {"cell": {"a": 9.154, "b": 10.459, "c": 12.788}, "sites": [["Cs", "4c", 0.1011, 0.25, 0.0486], ["Cs", "8d", 0.0402, 0.5116, 0.3182], ["Cu", "4c", 0.202, 0.25, 0.4435], ["Cu", "4c", 0.2627, 0.25, 0.6315], ["Cl", "4c", 0.1773, 0.25, 0.7928], ["Cl", "4c", 0.3018, 0.25, 0.2858], ["Cl", "4c", 0.4686, 0.25, 0.0091], ["Cl", "8d", 0.191, 0.564, 0.051]], "relaxed_in": "r²SCAN+rVV10", "before_relaxation": {"source": "a measured one from the Crystallography Open Database", "space_group": "Pnma", "cell": {"a": 9.176, "b": 10.505, "c": 13.141}, "sites": [["Cs", "4c", 0.102, 0.25, 0.063], ["Cs", "8d", 0.047, 0.512, 0.315], ["Cu", "4c", 0.235, 0.25, 0.469], ["Cu", "4c", 0.278, 0.25, 0.635], ["Cl", "4c", 0.171, 0.25, 0.8], ["Cl", "4c", 0.3, 0.25, 0.285], ["Cl", "4c", 0.488, 0.25, 0.007], ["Cl", "8d", 0.192, 0.562, 0.057]]}}, "values": {"formation_energy_eV_per_atom": -1.672, "energy_above_hull_meV_per_atom": 9, "cohesive_energy_eV_per_atom": 3.39, "band_gap_eV": 2.9, "gap_is_direct": true, "least_direct_gap_eV": 2.9, "density_g_per_cm3": 3.81, "volume_Å3_per_atom": 30.61, "magnetic_order": "none", "dimensions_of_bonding": 3, "is_polar": false, "nearest_neighbours_Å": {"Cu–Cl": 2.21, "Cs–Cl": 3.34}, "neighbours": {"Cs1": "8 Cl at 3.34 to 3.55 Å [CsCl₈ triangular dodecahedron]", "Cs2": "9 Cl at 3.49 to 3.94 Å and 3 Cu (1 at 3.50, 1 at 3.78 and 1 at 3.89 Å)", "Cu1": "4 Cl (1 at 2.21, 1 at 2.22 and 2 at 2.58 Å) and 1 Cu at 2.47 Å [CuCl₄ tetrahedron, uneven bonds, angles 98 to 130°]", "Cu2": "3 Cl (1 at 2.21 and 2 at 2.24 Å) and 1 Cu at 2.47 Å [CuCl₃, flat, with angles of 120°]", "Cl1 and Cl3": "1 Cu at 2.21 to 2.22 Å and 5 Cs at 3.34 to 3.61 Å", "Cl2": "1 Cu at 2.21 Å and 6 Cs at 3.46 to 3.74 Å", "Cl4": "2 Cu at 2.24 and 2.58 Å (61° apart) and 5 Cs at 3.39 to 3.94 Å"}, "lowest_mixture_of_other_formulas": [{"formula": "Cs3Cu3Cl8", "space_group": "C2/c", "share_of_atoms": 0.56, "formation_energy_eV_per_atom": -1.496, "structure_is_by_analogy": true}, {"formula": "CsCl", "space_group": "Pm-3m", "share_of_atoms": 0.36, "formation_energy_eV_per_atom": -2.341, "structure_is_from": "the Materials Project"}, {"formula": "Cu", "share_of_atoms": 0.08}], "energy_above_that_mixture_meV_per_atom": 9}, "measured": ["Measured at an unlisted temperature: a = 9.176 Å, b = 10.505 Å and c = 13.141 Å (Jiang et al., RSC Advances, 2023; COD 7246298). The relaxed volume is 3.3% smaller. In the measured cell, the relaxed fractional coordinates put the farthest atom 0.45 Å from its measured place. One Cu atom's nearest Cu in the measured crystal lies at 2.22 Å, and in the relaxed one those two lie 2.47 Å apart. One Cs atom's nearest Cs in the measured crystal lies at 4.34 Å, and in the relaxed one those two lie 4.44 Å apart. Either the calculation or the measurement may be at fault, since published coordinates are often much less sure than the cell.", "Measured: volume 31.67 Å³/atom (diffraction)."], "notes_on_the_results": {"notes": ["DFT reaches this structure both by itself and after a learned potential has taken the relaxation's first steps. No distortion of lower symmetry was looked for, except any that an order of spins or orbitals brings, so the crystal may be unstable against one.", "The crystal's relaxation moved far from the starting structure.", "Through its 4 Cl, Cu1 shares an edge with 1 Cu. Through its 3 Cl, Cu2 shares an edge with 1 Cu. That count leaves out Cs.", "The relaxed crystal is itself among the listed phases, one from the Materials Project, and the Materials Project or the COD lists a sample in its space group.", "No moments survive from a start with parallel spins.", "The band gap is direct, at Γ. The valence bands are as high at the zone-boundary point k = (0.5, 0, 0.5), to within 0.01 eV. Here k is in the reciprocal axes of the conventional cell."], "on_the_method": {"known_error": "On compounds with a large volume per atom in our tests, it missed measured formation enthalpies by 0.06 eV per atom and volumes by 1.7% on average. Its competing phases and elements may have used any of our builds. Put on one zero, their energies agreed within 0.13 meV per atom in nine of ten, but about one magnetic run in fifty ended in another state."}}, "run_times": {"relaxation_and_ground_state": ["The learned potential PET-MAD, first guess at the structure, which DFT may not use (40 atoms): 13 s on 4 vCPUs (AMD EPYC).", "r²SCAN+rVV10 single point, 3 runs (40 atoms): from 17 s to 19 s (both of those: 8 k-points, spin-polarised) on 16 vCPUs (AMD EPYC), summing to 53 s.", "r²SCAN+rVV10 relaxation, 2 runs (40 atoms, 8 k-points, 6 steps): 20 to 23 s each on 16 vCPUs (AMD EPYC).", "r²SCAN+rVV10 single point with band energies, 2 runs (40 atoms, 8 k-points): 20 s (bands at 15 k-points) and 52 s (bands at 47 k-points) on 16 vCPUs (AMD EPYC).", "Together these used 46 vCPU-minutes."]}}